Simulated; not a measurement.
{"formula": "Cs2AcNpSe4", "space_group": "P2/m", "property": "relaxed structure and formation energy", "method": {"name": "r²SCAN+rVV10", "program": "dft", "known_error": "On compounds of Pa to Cm in our tests, with or without rVV10, it missed over 50 measured formation enthalpies by 0.07 to 0.08 eV per atom and 147 volumes by 2.2% on average."}, "notes": ["A learned potential took the relaxation's first steps, and DFT finished it. No distortion of lower symmetry was looked for, except any that an order of spins or orbitals brings, so the crystal may be unstable against one.", "The values with spin–orbit coupling rest on a further run, with no atom moved and the spins started along c. All the others leave it out. With Pa to Cm we haven't tested the coupling's effect on the formation energy against measurement, and it can differ much between functionals and between programs.", "The hull is built from a list of measured and predicted phases of these elements, in the same method. Most of those were relaxed by a learned potential and then loosely by DFT, which in a few left the potential's cell as it was.", "In our tests the cohesive energies of Th to Cm missed by up to 1 eV per atom.", "A label such as Cs1 counts that element's sites, in the structure's order.", "The formation energy is relative to bcc Cs, fcc Ac, α-Np and trigonal Se.", "Our list of phases has no other structure of this formula, so none was compared.", "A partly filled 5f shell has several states in r²SCAN, and a calculation can end in one that is up to 0.1 eV per atom above the lowest, with another gap and another ranking of the magnetic orders.", "The moments on neptunium are the spins alone, without the orbital moment, which opposes the spin and is usually as large or larger. The real moments on neptunium, and their order, may be quite different, or they may vanish.", "Actinium and neptunium have no stable isotopes, so this crystal is radioactive.", "With spin–orbit coupling a gap in r²SCAN+rVV10 is usually too narrow, so it needn't be nearer the real one than the gap without.", "r²SCAN+rVV10 can choose the wrong magnetic order, or give one to a crystal that really has none."], "caution": "Some of these results are doubtful; see the notes after them.", "structure": {"cell": {"a": 7.757, "b": 4.476, "c": 8.715, "beta": 107.19}, "sites": [["Cs", "1a", 0, 0, 0], ["Cs", "1e", 0.5, 0.5, 0], ["Ac", "1f", 0, 0.5, 0.5], ["Np", "1g", 0.5, 0, 0.5], ["Se", "2m", 0.2439, 0, 0.6969], ["Se", "2n", 0.2808, 0.5, 0.309]], "relaxed_in": "r²SCAN+rVV10", "before_relaxation": {"source": "a calculated one from the Alexandria database", "space_group": "P2/m", "cell": {"a": 7.804, "b": 4.5, "c": 8.802, "beta": 107.17}, "sites": [["Cs", "1a", 0, 0, 0], ["Cs", "1e", 0.5, 0.5, 0], ["Ac", "1f", 0, 0.5, 0.5], ["Np", "1g", 0.5, 0, 0.5], ["Se", "2m", 0.2445, 0, 0.6949], ["Se", "2n", 0.285, 0.5, 0.3132]]}}, "values": {"formation_energy_eV_per_atom": -1.942, "energy_above_hull_meV_per_atom": 10, "cohesive_energy_eV_per_atom": 4.58, "band_gap_eV": 0.87, "gap_is_direct": false, "least_direct_gap_eV": 0.88, "density_g_per_cm3": 6.01, "volume_Å3_per_atom": 36.13, "magnetic_order": "ferromagnetic", "kind_of_order_is_decided_in_this_method": false, "net_moment_μB_per_formula_unit": 4.0, "formation_energy_with_spin_orbit_eV_per_atom": -1.914, "band_gap_with_spin_orbit_eV": 0.73, "dimensions_of_bonding": 3, "is_polar": false, "nearest_neighbours_Å": {"Np–Se": 2.98, "Ac–Se": 3.1, "Cs–Se": 3.58}, "neighbours": {"Cs1": "6 Se at 3.68 Å [CsSe₆ octahedron, angles 75 to 105°]", "Cs2": "6 Se (4 at 3.58 and 2 at 3.59 Å) [CsSe₆ octahedron, angles 74 to 106°]", "Ac": "6 Se (4 at 3.10 and 2 at 3.11 Å) [AcSe₆ octahedron, angles 84 to 96°]", "Np": "6 Se (2 at 2.98 and 4 at 3.00 Å) [NpSe₆ octahedron, angles 83 to 97°]", "Se1": "1 Np at 2.98 Å, 2 Ac at 3.10 Å and 3 Cs (2 at 3.58 and 1 at 3.68 Å)", "Se2": "2 Np at 3.00 Å, 1 Ac at 3.11 Å and 3 Cs (1 at 3.59 and 2 at 3.68 Å)"}, "lowest_mixture_of_other_formulas": [{"formula": "CsAcSe2", "space_group": "R-3m", "share_of_atoms": 0.5, "formation_energy_eV_per_atom": -2.103, "structure_is_from": "Alexandria"}, {"formula": "CsNpSe2", "space_group": "P6_3/mmc", "share_of_atoms": 0.5, "formation_energy_eV_per_atom": -1.803, "structure_is_from": "Alexandria"}], "energy_above_that_mixture_meV_per_atom": 10}, "notes_on_the_results": {"notes": ["Another state ties with parallel spins, which are shown by convention.", "Through its 6 Se, Ac shares edges with 2 Ac and 4 Np. Through its 6 Se, Np shares edges with 4 Ac and 2 Np. That count leaves out Cs.", "The magnetic order is undecided, since the lowest states are too close to rank with confidence.", "The gap depends on the order: in r²SCAN+rVV10 and on the same k-points, another state, with opposed spins and no net moment, has a gap that is 0.11 eV wider.", "The band gap is indirect, from Γ to the zone-boundary point k = (0.5, 0.5, −0.5). Both edges of the gap belong to the majority spin. The least direct gap within one spin lies at Γ. r²SCAN puts the filled 5f levels of neptunium too high and the empty ones too low, so the real gap may be much wider than r²SCAN's. Here k is in the reciprocal axes of the conventional cell."]}, "run_times": {"relaxation_and_ground_state": ["The learned potential PET-OMat, first guess at the structure, which DFT may not use (8 atoms): 8 s on 4 vCPUs (Intel Xeon).", "r²SCAN+rVV10 single point, 11 runs (8 atoms, spin-polarised): from 44 s (48 k-points, light settings) to 2.3 min (72 k-points, light settings) on 4 vCPUs (Intel Xeon), summing to 14 min.", "r²SCAN+rVV10 single point, 12 runs (spin-polarised): from 39 s (16 atoms, 25 k-points, light settings) to 2.9 min (8 atoms, 192 k-points) on 16 vCPUs (Intel Xeon), summing to 16 min.", "r²SCAN+rVV10 relaxation, 5 runs (spin-polarised): from 3.4 min (8 atoms, 140 k-points, 4 steps) to 6.9 min (32 atoms, 40 k-points, 2 steps) on 16 vCPUs (Intel Xeon), summing to 21 min.", "r²SCAN+rVV10 single point with band energies, 2 runs (8 atoms, 160 k-points, spin-polarised): 2.1 min (bands at 10 k-points) and 2.5 min (bands at 137 k-points) on 16 vCPUs (Intel Xeon).", "r²SCAN+rVV10 single point with band energies (8 atoms, 48 k-points, bands at 13 k-points, spin-polarised): 3.5 min on 4 vCPUs (Intel Xeon).", "r²SCAN+rVV10+SOC single point with band energies, 2 runs (8 atoms, 48 k-points): 4.1 min (bands at 13 k-points) and 11 min (with a search for the band edges over many further k-points) on 16 vCPUs (Intel Xeon).", "Together these used 16 vCPU-hours."]}}